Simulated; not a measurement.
{"formula": "Y3Ru2Rh", "space_group": "P4/mmm", "property": "relaxed structure and formation energy", "method": {"name": "r²SCAN", "program": "dft", "known_error": "On alloys and other crystals with few anions or none in our tests, it missed measured formation enthalpies by 0.05 eV per atom and volumes by 1.5% on average. Its competing phases and elements may have used any of our builds. Put on one zero, their energies agreed within 0.13 meV per atom in nine of ten, but about one magnetic run in fifty ended in another state."}, "notes": ["A learned potential took the relaxation's first steps, and DFT finished it. No distortion of lower symmetry was looked for, except any that an order of spins or orbitals brings, so the crystal may be unstable against one.", "The hull is built from a list of measured and predicted phases of these elements, in the same method. Most of those were relaxed by a learned potential and then loosely by DFT, which in a few left the potential's cell as it was.", "In our tests the cohesive energies of 22 transition metals missed by 0.4 eV per atom on average, and a compound carries its elements' errors in proportion.", "The states at the Fermi level are averaged over about 0.1 eV.", "A label such as Y1 counts that element's sites, in the structure's order.", "The formation energy is relative to hcp Y (ferromagnetic in r²SCAN, unlike the real metal; the moments lower that metal by about 40 meV per Y atom), hcp Ru and fcc Rh."], "structure": {"cell": {"a": 3.403, "c": 10.167}, "sites": [["Y", "1a", 0, 0, 0], ["Y", "2g", 0, 0, 0.3304], ["Ru", "2h", 0.5, 0.5, 0.1683], ["Rh", "1d", 0.5, 0.5, 0.5]], "relaxed_in": "r²SCAN", "before_relaxation": {"source": "a calculated one from the Alexandria database", "space_group": "P4/mmm", "cell": {"a": 3.424, "c": 10.231}, "sites": [["Y", "1a", 0, 0, 0], ["Y", "2g", 0, 0, 0.3292], ["Ru", "2h", 0.5, 0.5, 0.1688], ["Rh", "1d", 0.5, 0.5, 0.5]]}}, "values": {"formation_energy_eV_per_atom": -0.503, "energy_above_hull_meV_per_atom": 12, "cohesive_energy_eV_per_atom": 5.57, "band_gap_eV": 0.0, "states_at_fermi_level_per_eV_per_atom": 0.5, "unenhanced_sommerfeld_coefficient_mJ_per_K2_per_mol_of_atoms": 1.19, "density_g_per_cm3": 8.07, "volume_Å3_per_atom": 19.62, "magnetic_order": "none", "dimensions_of_bonding": 3, "is_polar": false, "nearest_neighbours_Å": {"Y–Ru": 2.92, "Y–Rh": 2.96}, "neighbours": {"Y1": "8 Ru at 2.95 Å and 6 Y (2 at 3.36 and 4 at 3.40 Å)", "Y2": "4 Ru at 2.92 Å, 4 Rh at 2.96 Å and 6 Y (1 at 3.36, 4 at 3.40 and 1 at 3.45 Å)", "Ru": "8 Y (4 at 2.92 and 4 at 2.95 Å), 1 Rh at 3.37 Å and 5 Ru (4 at 3.40 and 1 at 3.42 Å)", "Rh": "8 Y at 2.96 Å, 2 Ru at 3.37 Å and 4 Rh at 3.40 Å"}, "lowest_mixture_of_other_formulas": [{"formula": "Y3RuRh2", "space_group": "Cmmm", "share_of_atoms": 0.5, "formation_energy_eV_per_atom": -0.706, "structure_is_from": "Alexandria"}, {"formula": "Y3Ru2", "space_group": "I4/mmm", "share_of_atoms": 0.312, "formation_energy_eV_per_atom": -0.331, "structure_is_by_analogy": true}, {"formula": "YRu2", "space_group": "P6_3/mmc", "share_of_atoms": 0.188, "formation_energy_eV_per_atom": -0.314, "structure_is_from": "the Materials Project"}], "energy_above_that_mixture_meV_per_atom": 12}, "notes_on_the_results": {"notes": ["Another structure of this formula, one built by analogy with a form of Y₃RhPd₂, in space group Cmmm, lies 1 meV per atom above the crystal, which counts as a tie, and has nearly the same volume.", "No lower state came from starting with parallel or opposed spins."]}, "run_times": {"relaxation_and_ground_state": ["The learned potential PET-MAD, first guess at the structure, which DFT may not use (6 atoms): 14 s on 4 vCPUs (Intel Xeon).", "r²SCAN single point, 12 runs: from 6 s (6 atoms, 300 k-points, light settings) to 30 s (12 atoms, 144 k-points, spin-polarised, light settings) on 4 vCPUs (AMD EPYC), summing to 2.8 min.", "r²SCAN relaxation (6 atoms, 324 k-points, 4 steps): 15 s on 4 vCPUs (AMD EPYC).", "r²SCAN single point with band energies (6 atoms, 384 k-points, bands at 196 k-points): 13 s on 4 vCPUs (AMD EPYC).", "Together these used 14 vCPU-minutes."]}}